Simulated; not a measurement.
{"fragment": "Rh(CH2CHCH2)(CO)2", "formula": "RhC5H5O2", "covered_by": "H*, 20 in the cell, or 12.6 a nm²", "face": "MnP-type RhSi(011)", "about": "Part of a network of reactions for the thermal atomic layer deposition of RhSi on itself. The slab was cut from the crystal at rev-vdW-DF2's lattice (a = 5.570, b = 3.107, c = 6.393 Å), and is 7.0 Å thick, with its lowest 50% of atoms held and Si outermost. In rev-vdW-DF2 it had the lowest surface energy of 38 endings of 9 low-index faces that aren't polar, each in its smallest cell, at chemical potentials midway between those of the film's equilibria with its two neighbouring solids. In rev-vdW-DF2's tests of this slab with Cl, CO and an adatom, a finer k-mesh than the energies' moved an energy of adsorption by up to 0.02 eV (1.2%), and more held layers by 0.05 eV (3.8%), where the percentages are of those energies' mean size. The film is taken to be this form of the crystal, though it may grow in another, or be amorphous.", "method": "Plane-wave PAW DFT in our DFT code. rev-vdW-DF2 made the structures and vibrations, from starts that learned potentials proposed, and r²SCAN+rVV10, optB88-vdW and RPBE are single points on those structures. optB88-vdW is close kin to rev-vdW-DF2, so their agreement shows little. RPBE has no dispersion, so it binds large fragments too weakly, to the slab and to each other. A star marks what is adsorbed. Energies are electronic, with no zero-point energy unless they say so. PET-MAD ran with D3 dispersion. The slab is Rh48Si48, with its lowest 48 atoms held, in a cell of 1.58 nm² by 25 Å, with a dipole correction. Its k-mesh is 2×2 shifted for structures and 2×2 shifted for energies, which are extrapolated from a Gaussian smearing of 0.2 eV. Each energy had a search for lower electronic states. rev-vdW-DF2's also tested for a magnet, and the other methods have spin only where it found one. In a bond or a structure the slab's atoms are marked (s) and the layer's (l), and z is from the slab's highest atom under the layer alone. Atoms count as bonded within 1.22 times the sum of their covalent radii plus 0.1 Å, and hollows of different stacking aren't told apart. Wavenumbers are with the slab held still, so by the reduced mass the stretch of a bond to one of its atoms is too low, by up to about half where that atom is much the lighter. The layer is held still too, so the stretch of a heavy atom's bond to one of its light atoms can be several times too low. The layer's copies are spectators, and whatever the equation names is added to them. Every structure has that same count, which stay whole on the slab but are arranged anew, and its energy is taken against the layer alone, as its own search arranged it, which needn't be the lowest way. What is added can squeeze the spectators into the rest of a small cell, which can cost more than on a wide face at this coverage. Only a metal atom that is added, bare or in a complex, may bond to spectators, and not if one of its ligands is their like. Any other bond to one counts as another species, and so as another step. Whether such a layer would form, or last at a process's temperature, isn't tested here.", "the_layer_alone_in_rev-vdW-DF2": {"copies_by_their_bonds": {"H to 1 Rh": 12, "H to 1 Si": 8}}, "known_errors": ["Against 9 binding energies of H, O and small molecules on Ru, Rh and Ir, derived from measurements, the mean absolute error was 0.33 eV (29% of the mean size) in rev-vdW-DF2, 0.49 (43%) in r²SCAN+rVV10, 0.33 (29%) in optB88-vdW and 0.29 (25%) in RPBE. In rev-vdW-DF2, all of them were too strong. RPBE's error is mostly that of NH₃ and two alkanes, which it binds too weakly or not at all. In rev-vdW-DF2, 7 differences between them of over 0.2 eV (0.61 on average) were 25% off, and 100% had the right sign. So rev-vdW-DF2 missed our pass mark (0.2 eV and 25%, with differences under 50% off and 85% right in sign). Trends between faces are barely tested. No measured case had a halogen, a precursor or a large ligand, or was on Mo or a compound.", "In all 26 whole reactions that were checked against tabulated enthalpies (of metal halides, carbonyls and RuO₄), all four methods put the way from the gaseous precursor to the film too far uphill, by a mean 1.6 to 1.9 eV a molecule (47% to 57% of the mean size). Their spread doesn't show this error, and how it's shared among the steps is unknown.", "That check is of clean faces. Among spectators only two values were checked, water's binding among O on Ru and CO's barrier to burning among O on Rh (with 0.44 of a layer, against the measured 0.5), and the mean absolute error was 0.18 eV (20% of the mean size) in rev-vdW-DF2, 0.33 (37%) in r²SCAN+rVV10, 0.18 (21%) in optB88-vdW and 0.27 (30%) in RPBE. These are too few for a pass.", "A lower arrangement may exist. A fragment that is no step's reactant has seldom had such a start.", "Of 161 random states and tops on covered faces, a search twice as long from another seed found one lower by over 0.1 eV for 29 (18%), by 1.12 eV at most, and only a higher one for 25. It found one for 1 of the 2 that had none.", "In 14 random cases with no spin in the narrower cells, VASP's r²SCAN+rVV10 gave the saddles' heights over their two ends within 0.008 eV of this program's on average (1.0% of their mean size), and 0.04 eV at worst."], "search": "The learned potential PET-MAD relaxed 56 starts, and then 32 changes to the lowest. The starts brought the free molecule down onto the layer or into a hole in it, or took its poses from the clean face, so a lower form may lie behind a barrier. Some were set aside, as it broke up (1 start). Another learned potential relaxed the lowest again. DFT relaxed 3 of the proposed structures.", "reaction": "Rh(CH2CHCH2)(CO)2(g) → Rh(CH2CHCH2)(CO)2*", "its_energy_eV": {"covered": {"rev-vdW-DF2": -1.69, "r²SCAN+rVV10": -1.84, "optB88-vdW": -1.49, "RPBE": 0.43, "range": "2.27 eV, 167% of their mean size (0.35 eV without RPBE)", "signs": "differ, but only by RPBE's"}, "clean": {"rev-vdW-DF2": -2.82, "r²SCAN+rVV10": -3.15, "optB88-vdW": -2.73, "RPBE": -1.04}}, "rise_from_the_clean_face_eV": {"rev-vdW-DF2": 1.14, "r²SCAN+rVV10": 1.32, "optB88-vdW": 1.24, "RPBE": 1.46, "range": "0.32 eV, 25% of their mean size (0.18 eV without RPBE)", "signs": "agree"}, "entrance": "PET-MAD pressed the molecule through the layer onto the slab and lifted it off in several ways, and DFT relaxed only the highest point of the lowest one or two, with the height of its centre held and springs that keep its bonds from stretching far, which can raise it. A point whose layer then moved by over 0.8 Å is passed over, so the easiest way in may be lower. It lay 3.8 Å from the slab, and at -0.29 eV against the free molecule in rev-vdW-DF2. So no clear barrier over the gas was seen, but the potential may hide one further in.", "in_rev-vdW-DF2": {"bonded": "Rh to 4 Rh and 2 Si; C to 1 Si; C to 1 Rh (×2); Rh to a spectator's H", "bonded_on_the_clean_face": "Rh to 4 Rh and 2 Si; C to 1 Si; C to 1 Rh (×2)", "bonds_to_the_slab_Å": {"Rh1–Si(s)": [2.52, 2.52], "Rh1–Rh(s)": [2.77, 2.77, 2.87, 2.98], "C2–Si(s)": [1.93], "C10–Rh(s)": [2.1], "C12–Rh(s)": [2.04]}, "own_bonds_Å": {"Rh1–C5": 2.33, "C2–C5": 1.5, "Rh1–C7": 2.3, "C5–C7": 1.38, "Rh1–C10": 2.02, "C10–O11": 1.18, "Rh1–C12": 2.03, "C12–O13": 1.18}, "bader_charge_e": -0.9, "bader_charges_e": {"Rh1": 0.15, "C2": -0.6, "C5": -0.07, "C7": -0.07, "C10": 0.81, "O11": -1.1, "C12": 0.84, "O13": -1.1}, "work_function_eV": {"the_layer_alone": 5.13, "with_it": 4.97}, "to_the_nearest_spectators_Å": ["Rh1–H(l) 1.81", "O13–H(l) 2.27", "O11–H(l) 2.29"], "structure_Å": "Rh1 0.00 0.00 0.84; C2 2.47 -1.33 1.97; H3 3.53 -1.16 2.18; H4 2.19 -2.34 2.32; C5 1.57 -0.27 2.54; H6 1.99 0.73 2.67; C7 0.32 -0.54 3.05; H8 -0.02 -1.57 3.18; H9 -0.24 0.22 3.59; C10 -0.19 1.94 1.36; O11 -0.14 2.50 2.39; C12 -1.94 -0.42 1.27; O13 -2.50 -0.57 2.29; Si(s) 0.07 0.04 -1.68; Rh(s) -2.26 -0.27 -0.74; Rh(s) 2.11 1.18 -0.92; Rh(s) -0.58 2.25 -0.68; Rh(s) -0.19 -2.29 -0.89; Si(s) 2.09 -1.20 0.09; H(l) -0.02 -1.81 0.77; H(l) -4.35 -1.63 1.49; H(l) -0.06 4.63 1.53"}, "run_times": ["a search for a fragment's layers with the learned potential PET-MAD (134 atoms): 4,256 s on 16 vCPUs (AMD EPYC).", "anneals by molecular dynamics, and relaxations with a learned potential, and not DFT (116 atoms): 100 s on one shared H100.", "relaxations with a learned potential, and not DFT, 2 runs (116 to 129 atoms): 1 s each on one shared H100.", "rev-vdW-DF2 relaxation of a slab in our DFT code, 8 runs (116 to 129 atoms): 66 to 493 s each on 16 vCPUs (AMD EPYC, Intel Xeon).", "rev-vdW-DF2 single point on a slab in our DFT code, with a search for lower electronic states, 7 runs (116 to 129 atoms): 32 to 931 s each on 16 vCPUs (AMD EPYC, Intel Xeon).", "a search for a fragment's poses with the learned potential PET-MAD (109 atoms): 1,769 s on 16 vCPUs (AMD EPYC).", "a search for a fragment's poses among spectators with the learned potential PET-MAD (129 atoms): 1,085 s on 16 vCPUs (AMD EPYC).", "r²SCAN+rVV10 single point on a slab in our DFT code, with a search for lower electronic states, 4 runs (116 to 129 atoms): 126 to 572 s each on 16 vCPUs (AMD EPYC, Intel Xeon).", "optB88-vdW single point on a slab in our DFT code, with a search for lower electronic states, 4 runs (116 to 129 atoms): 66 to 158 s each on 16 vCPUs (Intel Xeon).", "RPBE single point on a slab in our DFT code, with a search for lower electronic states, 4 runs (116 to 129 atoms): 30 to 66 s each on 16 vCPUs (AMD EPYC, Intel Xeon).", "rev-vdW-DF2 force constants of an adsorbate by finite differences in our DFT code, 3 runs (129 atoms): 651 to 758 s each on 16 vCPUs (AMD EPYC).", "rev-vdW-DF2 relaxation with a molecule's height held in our DFT code, with the learned potential PET-MAD choosing the steps, 2 runs (129 atoms): 252 to 282 s each on 16 vCPUs (AMD EPYC, Intel Xeon)."]}